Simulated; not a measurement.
{"material": "amorphous SiO₂/largely crystalline HfO₂ with an oxide layer of 50% Al and 50% Lu", "family": "dipole layers between amorphous silica and largely crystalline hafnia", "design": {"dopant": "Al", "codopant": "Lu", "share": 50}, "added_cations_1e14_per_cm2": {"Al": 3.63, "Lu": 3.63}, "method": "Learned potentials made this structure. NEP89 quenched the two films, and PET-MAD relaxed them, and then, with every mass set to 25 u, melted the middle of the stack at 5000 K, held it at 3200 K for 4.5 ps, cooled it to 1400 K in 9 ps and then to 100 K, and relaxed it. r²SCAN at 500 eV (PAW, Γ point, dipole correction) then relaxed it for up to 12 steps, towards 0.12 eV/Å. Atoms tagged 0 stayed where the potentials put them, and those tagged 2 moved as one body. The undoped stacks' and crystalline oxides' values were calculated beforehand in the DFT code, with the same PAW files. A threshold shift is the vacuum step of a blank, which is the same stack with a layer of HfO₂, less this stack's.", "check_against_measurements": "This method missed its check: for six elements, differences between mean shifts were 0.32 V off, where 0.25 was allowed and predicting no change gives 0.44. That supports a large change's direction, and not its size. The other quantities are unchecked. Measured with Al alone, in other stacks: +40 mV for each 10¹⁴/cm² (Suarez-Segovia et al., IEEE Electron Device Letters), and +0.12 V for 0.56 nm of its oxide (Zheng et al., IEEE Transactions on Electron Devices, 2022). No measured shift was compared for Lu.", "limits": "There is no silicon channel, gate metal or fixed charge, and the layer was put at the interface by hand. The potentials have no explicit long-range electrostatics. PET-MAD's energies favour large dipoles more than r²SCAN's do, so it probably exaggerates differences between layers. The slab's free faces can set its gap. The melt's height is fixed by an assumed volume for each oxide, which the added thickness mostly repeats.", "note": "This is one small glass. Its step scatters from glass to glass by 0.6 to 1.2 V, depending on the layer, so only the mean of many is a prediction. A state's shares are as the DFT code divides it among the atoms, and another division would give other shares.", "zero_of_the_shifts": "The blank only adds HfO₂ to HfO₂, which should shift nothing, yet its vacuum step lies 0.26 ± 0.05 V from that of the stack with no layer, for an unknown cause. So the zero of these shifts is unsure by about that much, and those from the blank were mostly more negative than the measured ones. This layer's mean shift is negative from the blank and positive from the stack with no layer, so the calculation doesn't show which way it moves a threshold.", "threshold_shift_of_all_cells_V": {"mean": -0.135, "standard_error": 0.084, "cells": 128, "mean_from_the_stack_with_no_layer": 0.13}, "r2SCAN": {"vacuum_step_hafnia_less_silica_eV": -0.927, "slab_gap_eV": 4.51, "highest_filled_state_shares": {"O": 0.95, "Si": 0.0, "Hf": 0.05, "Lu": 0.0, "Al": 0.0}, "lowest_empty_state_shares": {"O": 0.4, "Si": 0.0, "Hf": 0.6, "Lu": 0.0, "Al": 0.0}, "threshold_shift_V": -0.496, "largest_force_left_eV_per_angstrom": 0.105, "dopants": {"Al": {"effective_coordination_number": 3.91, "oxygen_bond_angstrom": 1.759, "share_of_its_oxygens_on_Si": 0.33, "share_of_its_oxygens_on_Hf": 0.73}, "Lu": {"effective_coordination_number": 4.56, "oxygen_bond_angstrom": 2.186, "share_of_its_oxygens_on_Si": 0.61, "share_of_its_oxygens_on_Hf": 0.5}}, "Si_O_Si_bridges": 40, "oxygens_on_one_Si": 16, "O_O_bonds": 0}, "structure_from_the_learned_potentials": {"cell_angstrom": [10.5, 10.5, 29.0], "elements": "O O Si O O O O O O Si Si O Si Si Si O O O Si O O O Si O O O Si Si O O Si O O O Si O Si O O Si O O O O O Si O Si O Si Si O O Si Si Si O O O O O Si O O O O Si Si O O O O Hf Hf O Hf O O Hf O Hf O O Hf Hf O Hf O Hf O O O O O O Hf O O O O O Hf O Hf O O Hf Hf O O Hf O O O O O O O O O Hf O O O O Hf O O Hf Hf Hf O O Hf O Hf Hf O O O O O Hf O Lu O O Al O O O Lu O O O Lu O O Al O Lu Al Al O", "tags": "10000100011111010100010000011110100100011101110110011100100100010010101011121212111122212122221111112211112121212221212212112212111122222222112211111111111111111111", "positions_angstrom": [[5.196, 4.397, 10.358], [2.27, 1.735, 8.58], [4.449, 5.534, 6.382], [8.019, 7.15, 5.39], [8.524, 3.012, 6.614], [2.254, 5.145, 10.931], [5.318, 6.712, 5.641], [0.569, 9.319, 8.83], [6.514, 10.289, 7.88], [3.042, 0.789, 9.665], [2.195, 5.684, 16.196], [5.871, 9.085, 10.021], [0.542, 0.826, 11.491], [5.087, 8.732, 13.529], [6.81, 8.898, 8.697], [8.688, 1.249, 13.002], [5.598, 1.404, 6.017], [8.338, 8.988, 9.282], [6.651, 0.181, 6.282], [6.735, 7.722, 7.587], [9.37, 0.597, 8.033], [3.204, 7.002, 16.483], [8.494, 4.187, 7.727], [1.124, 5.967, 8.505], [9.398, 8.479, 7.08], [2.342, 7.92, 7.358], [1.857, 1.486, 6.992], [9.64, 3.446, 10.374], [4.525, 0.975, 10.278], [4.84, 4.636, 13.148], [7.587, 1.983, 12.103], [7.057, 4.287, 8.427], [3.891, 2.293, 13.188], [2.818, 5.676, 6.288], [5.484, 4.293, 8.772], [8.529, 7.711, 11.768], [4.62, 2.615, 6.515], [8.17, 0.663, 5.845], [8.886, 5.684, 7.31], [7.569, 6.852, 12.684], [2.688, 4.19, 16.092], [6.874, 5.699, 11.798], [1.88, 10.378, 6.76], [3.467, 8.424, 13.708], [0.871, 0.846, 13.083], [1.007, 5.79, 10.18], [4.791, 5.529, 7.977], [5.117, 3.117, 13.801], [4.392, 6.662, 11.689], [1.972, 9.331, 7.993], [1.638, 6.504, 7.039], [8.239, 3.108, 11.112], [10.185, 10.002, 11.229], [5.301, 5.337, 11.704], [9.27, 1.555, 6.71], [6.573, 7.714, 5.968], [0.889, 7.235, 11.085], [0.367, 1.914, 6.433], [4.869, 4.063, 5.782], [6.923, 0.816, 11.159], [4.868, 2.918, 8.116], [9.285, 6.987, 6.428], [3.149, 9.836, 8.985], [6.512, 2.664, 13.075], [9.59, 3.572, 8.755], [6.321, 9.27, 5.495], [5.618, 10.436, 10.907], [9.541, 9.507, 8.336], [2.132, 0.656, 11.009], [3.066, 2.214, 6.195], [1.478, 6.212, 14.765], [0.346, 6.641, 6.037], [1.377, 4.55, 19.43], [8.446, 4.529, 19.472], [9.835, 7.038, 16.274], [3.168, 0.846, 22.073], [5.008, 8.234, 19.32], [8.417, 9.937, 21.594], [6.655, 7.32, 18.509], [6.666, 7.532, 23.608], [9.651, 0.009, 14.166], [10.136, 9.58, 17.976], [6.809, 7.266, 16.427], [8.416, 10.248, 19.288], [10.167, 6.093, 22.084], [3.163, 4.719, 23.558], [8.421, 3.428, 23.181], [8.181, 9.64, 15.174], [4.919, 8.68, 23.178], [6.673, 0.572, 19.946], [1.419, 7.209, 21.792], [4.916, 1.964, 21.788], [4.918, 7.211, 21.79], [3.165, 9.969, 23.541], [10.47, 8.5, 13.505], [10.152, 7.445, 18.313], [8.547, 1.201, 17.82], [3.059, 0.558, 15.326], [8.296, 6.196, 13.977], [3.106, 5.925, 19.978], [10.166, 7.531, 23.607], [3.168, 6.092, 22.084], [1.489, 8.159, 19.065], [8.166, 5.84, 15.912], [3.422, 9.396, 17.795], [7.885, 3.985, 16.231], [6.666, 6.096, 22.082], [4.952, 10.36, 19.11], [10.171, 2.279, 23.601], [10.236, 1.13, 15.57], [8.418, 8.683, 23.179], [10.175, 0.532, 20.017], [8.422, 4.688, 21.602], [1.422, 1.963, 21.782], [1.413, 9.935, 21.594], [6.711, 5.886, 20.024], [6.67, 9.975, 23.55], [1.242, 8.926, 15.735], [4.923, 9.936, 21.595], [10.172, 4.721, 23.559], [1.419, 10.224, 19.314], [3.167, 2.276, 23.608], [6.637, 9.476, 17.768], [1.364, 1.145, 17.843], [4.913, 4.685, 21.602], [4.917, 3.428, 23.183], [8.421, 8.194, 19.205], [6.668, 4.722, 23.552], [4.897, 4.51, 19.462], [3.145, 9.153, 15.822], [3.363, 7.349, 18.521], [6.676, 3.542, 18.917], [8.416, 7.212, 21.79], [10.169, 0.844, 22.075], [6.667, 2.282, 23.604], [1.418, 8.679, 23.179], [6.667, 0.846, 22.076], [3.17, 7.529, 23.61], [10.167, 9.973, 23.55], [8.419, 1.963, 21.788], [4.942, 1.387, 17.785], [10.258, 6.034, 19.908], [1.42, 3.428, 23.18], [1.418, 4.684, 21.599], [2.986, 0.562, 13.202], [3.191, 0.503, 19.944], [8.42, 5.949, 18.057], [0.38, 7.636, 14.975], [1.359, 5.804, 17.697], [6.339, 7.79, 13.284], [5.238, 2.881, 15.416], [3.201, 2.213, 16.784], [0.104, 2.201, 10.782], [3.147, 3.57, 18.928], [4.979, 5.945, 18.133], [6.814, 2.379, 17.02], [5.318, 9.288, 15.086], [10.194, 4.94, 10.696], [6.832, 9.038, 16.033], [10.175, 3.557, 19.204], [2.555, 6.452, 12.529], [10.123, 8.327, 11.757], [10.208, 0.792, 17.232], [4.984, 9.944, 12.382]]}, "structure_after_r2SCAN": {"cell_angstrom": [10.5, 10.5, 29.0], "elements": "O O Si O O O O O O Si Si O Si Si Si O O O Si O O O Si O O O Si Si O O Si O O O Si O Si O O Si O O O O O Si O Si O Si Si O O Si Si Si O O O O O Si O O O O Si Si O O O O Hf Hf O Hf O O Hf O Hf O O Hf Hf O Hf O Hf O O O O O O Hf O O O O O Hf O Hf O O Hf Hf O O Hf O O O O O O O O O Hf O O O O Hf O O Hf Hf Hf O O Hf O Hf Hf O O O O O Hf O Lu O O Al O O O Lu O O O Lu O O Al O Lu Al Al O", "tags": "10000100011111010100010000011110100100011101110110011100100100010010101011121212111122212122221111112211112121212221212212112212111122222222112211111111111111111111", "positions_angstrom": [[5.232, 4.394, 10.357], [2.27, 1.735, 8.58], [4.449, 5.534, 6.382], [8.019, 7.15, 5.39], [8.524, 3.012, 6.614], [2.28, 5.197, 10.917], [5.318, 6.712, 5.641], [0.569, 9.319, 8.83], [6.514, 10.289, 7.88], [3.106, 0.81, 9.617], [2.429, 5.845, 16.015], [5.887, 9.117, 10.023], [0.642, 0.967, 11.44], [5.23, 8.869, 13.406], [6.81, 8.898, 8.697], [8.747, 1.342, 12.927], [5.598, 1.404, 6.017], [8.336, 9.002, 9.273], [6.651, 0.181, 6.282], [6.735, 7.722, 7.587], [9.37, 0.597, 8.033], [3.447, 7.151, 16.296], [8.494, 4.187, 7.727], [1.124, 5.967, 8.505], [9.398, 8.479, 7.08], [2.342, 7.92, 7.358], [1.857, 1.486, 6.992], [9.688, 3.548, 10.366], [4.598, 1.031, 10.184], [5.089, 4.846, 13.106], [7.644, 2.042, 12.015], [7.057, 4.287, 8.427], [3.871, 2.63, 13.144], [2.818, 5.676, 6.288], [5.484, 4.293, 8.772], [8.67, 7.85, 11.637], [4.62, 2.615, 6.515], [8.17, 0.663, 5.845], [8.886, 5.684, 7.31], [7.685, 6.976, 12.502], [2.925, 4.361, 15.877], [6.989, 5.867, 11.554], [1.88, 10.378, 6.76], [3.63, 8.521, 13.583], [1.0, 1.008, 13.017], [1.043, 5.857, 10.167], [4.791, 5.529, 7.977], [5.212, 3.301, 13.719], [4.486, 6.747, 11.511], [1.972, 9.331, 7.993], [1.638, 6.504, 7.039], [8.292, 3.214, 11.094], [10.268, 10.156, 11.182], [5.426, 5.454, 11.595], [9.27, 1.555, 6.71], [6.573, 7.714, 5.968], [0.981, 7.335, 10.988], [0.367, 1.914, 6.433], [4.869, 4.063, 5.782], [7.04, 0.893, 11.008], [4.868, 2.918, 8.116], [9.285, 6.987, 6.428], [3.149, 9.836, 8.985], [6.5, 2.66, 12.941], [9.59, 3.572, 8.755], [6.321, 9.27, 5.495], [5.713, 10.53, 10.825], [9.541, 9.507, 8.336], [2.222, 0.738, 10.968], [3.066, 2.214, 6.195], [1.685, 6.374, 14.605], [0.346, 6.641, 6.037], [1.631, 4.704, 19.228], [8.712, 4.683, 19.269], [10.046, 7.185, 16.084], [3.442, 1.003, 21.863], [5.252, 8.372, 19.138], [8.692, 10.094, 21.384], [6.903, 7.468, 18.32], [6.941, 7.689, 23.398], [9.802, 0.136, 14.044], [10.376, 9.741, 17.782], [7.023, 7.39, 16.244], [8.688, 10.393, 19.116], [10.442, 6.25, 21.874], [3.438, 4.876, 23.348], [8.695, 3.586, 22.971], [8.354, 9.729, 15.01], [5.193, 8.837, 22.968], [6.939, 0.718, 19.752], [1.693, 7.366, 21.582], [5.19, 2.121, 21.578], [5.192, 7.368, 21.58], [3.44, 10.127, 23.331], [10.634, 8.636, 13.379], [10.392, 7.603, 18.115], [8.794, 1.364, 17.675], [3.29, 0.712, 15.194], [8.388, 6.289, 13.784], [3.369, 6.073, 19.776], [10.44, 7.688, 23.397], [3.442, 6.25, 21.874], [1.727, 8.3, 18.864], [8.386, 5.974, 15.724], [3.64, 9.541, 17.64], [8.083, 4.126, 16.052], [6.941, 6.253, 21.872], [5.216, 10.499, 18.935], [10.446, 2.436, 23.391], [10.375, 1.283, 15.42], [8.692, 8.84, 22.969], [10.454, 0.687, 19.811], [8.697, 4.845, 21.392], [1.696, 2.12, 21.572], [1.687, 10.092, 21.384], [6.968, 6.037, 19.822], [6.944, 10.132, 23.34], [1.449, 9.082, 15.587], [5.197, 10.093, 21.385], [10.447, 4.878, 23.349], [1.698, 10.368, 19.106], [3.442, 2.433, 23.398], [6.855, 9.607, 17.587], [1.62, 1.298, 17.643], [5.187, 4.842, 21.392], [5.191, 3.586, 22.973], [8.671, 8.344, 19.011], [6.942, 4.879, 23.342], [5.164, 4.666, 19.261], [3.346, 9.315, 15.678], [3.616, 7.493, 18.333], [6.93, 3.704, 18.723], [8.69, 7.369, 21.58], [10.444, 1.001, 21.865], [6.942, 2.439, 23.394], [1.692, 8.836, 22.969], [6.942, 1.003, 21.866], [3.444, 7.686, 23.4], [10.441, 10.13, 23.34], [8.693, 2.12, 21.578], [5.196, 1.524, 17.617], [10.511, 6.183, 19.704], [1.695, 3.585, 22.97], [1.692, 4.841, 21.389], [3.134, 0.81, 13.1], [3.452, 0.66, 19.748], [8.662, 6.095, 17.859], [0.598, 7.797, 14.826], [1.588, 5.954, 17.493], [6.454, 7.924, 13.083], [5.397, 3.037, 15.315], [3.472, 2.402, 16.624], [0.206, 2.352, 10.769], [3.406, 3.736, 18.701], [5.232, 6.094, 17.932], [7.065, 2.492, 16.87], [5.494, 9.403, 14.952], [10.206, 5.052, 10.669], [7.013, 9.15, 15.871], [10.438, 3.717, 18.989], [2.686, 6.574, 12.428], [10.254, 8.461, 11.653], [10.45, 0.965, 17.077], [5.108, 10.143, 12.332]]}, "run_times": ["melt and quench of 2 cells with the learned potential PET-MAD, 64 runs (164 atoms): 1,995 to 9,779 s each on 4 vCPUs (AMD EPYC, Intel Xeon).", "r²SCAN relaxation, 128 runs (164 atoms): 112 to 1,323 s each on 16 vCPUs (AMD EPYC, Intel Xeon).", "HSE06 single point, 4 runs (164 atoms): 465 to 847 s each on 16 vCPUs (AMD EPYC, Intel Xeon)."]}